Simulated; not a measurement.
{"formula": "YMg3Ag2", "space_group": "P6_3/mmc", "property": "Bader charges", "method": {"name": "r²SCAN, with Bader's analysis of the density", "program": "our DFT code", "known_error": "In our tests on over 100 crystals, our DFT code's and VASP's mean charges of an element differed by 0.01 e in the median, and by about 0.3 e at most, in perchlorates, where our DFT code's match a calculation with all the electrons."}, "notes": ["Sites are numbered by element in the order of the structure's list, and are given only where an element's atoms differ by 0.05 e or more.", "A Bader charge is not an oxidation state: in a salt it's usually smaller, and in an alloy it also counts how the atoms share the space.", "Our own script averages the atoms' charges, and gives any maximum of the density on a bond between two like atoms of a non-metal or metalloid to those atoms.", "Electrons between the atoms, as in an electride, count as an atom's unless the density has a maximum there."], "structure": {"cell": {"a": 4.762, "c": 13.153}, "sites": [["Y", "2b", 0, 0, 0.25], ["Mg", "2a", 0, 0, 0], ["Mg", "4f", "1/3", "2/3", 0.0902], ["Ag", "4f", "1/3", "2/3", 0.6318]], "relaxed_in": "r²SCAN", "starting_structure": "a calculated one from the Alexandria database"}, "values": {"mean_charges_e": {"Y": 1.56, "Mg": 1.31, "Ag": -2.74}, "charges_of_unlike_sites_e": {"Mg1": 1.24, "Mg2": 1.34}, "mean_basin_volumes_Å3": {"Y": 18.4, "Mg": 8.8, "Ag": 42.1}}, "ground_state": {"method": "r²SCAN", "program": "our DFT code", "energy_above_hull_meV_per_atom": 22, "magnetic_order": "none"}, "run_times": {"this_property": ["Our DFT code, r²SCAN single point with Bader charges (12 atoms, 484 k-points): 39 s on 4 vCPUs (Intel Xeon)."]}}